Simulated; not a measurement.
{"formula": "CaFe2As2", "space_group": "I4/mmm", "property": "electric field gradients and quadrupole couplings", "method": {"name": "r²SCAN", "program": "dft", "known_error": "In our tests on 74 crystals, none a known magnet or with a U, 83 quadrupole couplings lay typically 10% from the measured ones, but small ones can be far off, and in four salts with nearly degenerate d orbitals Fe's Mössbauer splittings were mostly 1.6 to 3 times too large."}, "notes": ["The gradients are for atoms at rest. Vzz is the tensor's principal value of largest size. A coupling is the size of eQVzz/h, for the isotope's tabulated quadrupole moment Q (Stone, IAEA, INDC(NDS)-0833, 2021).", "The gradients are those of the magnetic state, whose order, uneven filling of the orbitals or slight distortion can give a site a gradient or an asymmetry that the structure's symmetry forbids. Where it makes a site's atoms differ, the largest is given. An NQR line leaves out the hyperfine field of that order, which would split it.", "The remaining notes are on the crystal's structure and ground state.", "r²SCAN puts the magnetic metals Cr, Fe and Co too low in energy beside many of their compounds, so one that has been made can seem unstable, most of all where that element is among its competing phases.", "In square sheets of Fe in tetrahedra, r²SCAN gives moments that are too large, and often a gap. Real crystals with such sheets are mostly metals, with smaller moments or, as in FeSe and LiFeAs, no magnetic order.", "r²SCAN can give a metal moments that are too large, or that the real one lacks, and can choose the wrong order."], "caution": "Some of these results are doubtful; see the notes after them.", "structure": {"cell": {"a": 3.896, "c": 12.244}, "sites": [["Ca", "2a", 0, 0, 0], ["Fe", "4d", 0, 0.5, 0.25], ["As", "4e", 0, 0, 0.3672]], "relaxed_in": "r²SCAN", "starting_structure": "a calculated one from the Materials Project"}, "values": {"sites": {"Ca": {"Vzz_1e21_V_per_m2": 0.57, "asymmetry": 0.23, "isotope": "43Ca", "quadrupole_coupling_size_MHz": 0.564, "highest_NQR_line_MHz": 0.12}, "Fe": {"Vzz_1e21_V_per_m2": -3.12, "asymmetry": 0.99}, "As": {"Vzz_1e21_V_per_m2": -1.84, "asymmetry": 0.2, "Vzz_axis": "at right angles to c", "isotope": "75As", "quadrupole_coupling_size_MHz": 13.8, "highest_NQR_line_MHz": 6.96}}}, "ground_state": {"method": "r²SCAN", "program": "dft", "energy_above_hull_meV_per_atom": 7, "magnetic_order": "antiferromagnetic"}, "notes_on_the_results": {"notes": ["By Löwdin's projections, As's p orbital along the axis of Vzz holds 1.39 electrons, and the two across it 1.37 each on average. These counts move charge from anions to cations, so they compare only between sites with like neighbours, and to about 0.03 electron. So small an imbalance says little about the gradient.", "At Ca and Fe, a coarser mesh of k-points may change the gradient by up to a quarter, or by 0.04 × 10²¹ V/m² where it is small.", "Where the asymmetry is near 1, Vzz's sign and axis say little.", "The remaining notes are on the crystal's structure and ground state.", "In its magnetic order, a distortion strains the crystal by up to 2.1%, which is averaged out in the structure that is given."]}, "run_times": {"this_property": ["r²SCAN single point with electric field gradients, 2 runs (10 atoms, spin-polarised): 52 s (1,024 k-points) and 2.6 min (2,200 k-points) on 16 vCPUs.", "r²SCAN single point (10 atoms, 504 k-points, spin-polarised): 28 s on 16 vCPUs (AMD EPYC).", "Together these used 63 vCPU-minutes."]}}